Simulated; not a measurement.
{"formula": "Tl2VCl4", "space_group": "I4/mmm", "property": "Bader charges", "method": {"name": "r²SCAN+U+rVV10 (U = 1 eV on V), with Bader's analysis of the density", "program": "our DFT code", "known_error": "In our tests on over 100 crystals, our DFT code's and VASP's mean charges of an element differed by 0.01 e in the median, and by about 0.3 e at most, in perchlorates, where our DFT code's match a calculation with all the electrons."}, "notes": ["A Bader charge is not an oxidation state: in a salt it's usually smaller, and in an alloy it also counts how the atoms share the space.", "Our own script averages the atoms' charges, and gives any maximum of the density on a bond between two like atoms of a non-metal or metalloid to those atoms.", "The values leave out spin–orbit coupling.", "The remaining notes are on the crystal's structure and ground state.", "In our tests on five chlorides and bromides, the gap in r²SCAN with a U was up to 1.5 eV too narrow.", "With spin–orbit coupling a gap in r²SCAN+U+rVV10 is usually too narrow, so it needn't be nearer the real one than the gap without.", "r²SCAN+U+rVV10 can choose the wrong magnetic order, or give one to a crystal that really has none."], "values": {"mean_charges_e": {"Tl": 0.78, "V": 1.45, "Cl": -0.75}, "mean_basin_volumes_Å3": {"Tl": 31.6, "V": 10.9, "Cl": 28.5}}, "structure": {"cell": {"a": 4.897, "c": 15.777}, "sites": [["Tl", "4e", 0, 0, 0.3563], ["V", "2a", 0, 0, 0], ["Cl", "4c", 0, 0.5, 0], ["Cl", "4e", 0, 0, 0.1583]], "relaxed_in": "r²SCAN+U+rVV10 (U = 1 eV on V)", "starting_structure": "a calculated one from the Alexandria database"}, "ground_state": {"method": "r²SCAN+U+rVV10", "program": "our DFT code", "energy_above_hull_meV_per_atom": 26, "magnetic_order": "antiferromagnetic"}, "run_times": {"this_property": ["Our DFT code, r²SCAN+U+rVV10 single point with Bader charges (14 atoms, 120 k-points, spin-polarised): 25 s on 16 vCPUs (Intel Xeon)."]}}